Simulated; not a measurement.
{"formula": "CuBr", "space_group": "P4/nmm", "property": "electronic permittivity and Born charges", "method": {"name": "HSE06 perturbation theory, with the ions held, on the structure from r²SCAN+rVV10", "program": "dft", "known_error": "In our tests of HSE06 on 19 crystals without moments, the electronic permittivity was typically 2% from the measured one, and at worst 35% too low."}, "notes": ["The indices and the reflectance, at normal incidence, hold well below the gap and above the vibrations, and the polarisability is by Clausius and Mossotti's relation. A single permittivity is a mean over directions, and the single index and the reflectance follow from the mean electronic permittivity. The principal indices are listed lowest first, and the birefringence is their spread.", "Tensors have x along a and y in the plane of a and b, and a Born tensor is that of the atom at its site's listed position, with a row for each direction of the field.", "The structure's stability wasn't tested in HSE06.", "The remaining notes are on the crystal's structure and ground state.", "Another structure of this formula, one from Alexandria in space group I4/m, lies 29 meV per atom below the crystal.", "r²SCAN binds monovalent Cu in halides too weakly against divalent Cu and the metal, by 0.3 to 0.5 eV for each Cu atom in our tests against measurement. So it makes the real CuCl, CuBr and CuI unstable, and halides with less Cu too stable.", "r²SCAN+rVV10 puts Cu's and Ag's filled d levels too high, so such a compound's gap is typically 1 to 2 eV too narrow, and can close."], "caution": "Some of these results are doubtful; see the notes after them.", "values": {"electronic_permittivity": 4.28, "refractive_index": 2.07, "principal_refractive_indices": [2.0, 2.101, 2.101], "birefringence": 0.101, "reflectance_below_the_gap": 0.121, "electronic_polarisability_Å3_per_formula_unit": 5.32, "electronic_permittivity_tensor": [[4.41, 0, 0], [0, 4.41, 0], [0, 0, 4.0]], "born_charges_e": [{"site": "Cu", "mean": 0.98, "tensor": [[1.05, 0, 0], [0, 1.05, 0], [0, 0, 0.84]]}, {"site": "Br", "mean": -0.98, "tensor": [[-1.05, 0, 0], [0, -1.05, 0], [0, 0, -0.84]]}]}, "measured": ["Measured on CuBr (γ, F-43m): electronic permittivity 4.06 (298 K).", "Measured on CuBr (F-43m): electronic permittivity 4.4.", "Measured on CuBr (cubic, F-43m): refractive index 2.116 (at 589 nm).", "Measured on CuBr (F-43m): refractive index 2.12 (printed as n_e).", "Measured on CuBr (F-43m): refractive index 2.102 (at 632.8 nm)."], "structure": {"origin_choice": 2, "cell": {"a": 3.821, "c": 5.845}, "sites": [["Cu", "2a", 0.75, 0.25, 0], ["Br", "2c", 0.25, 0.25, 0.2744]], "relaxed_in": "r²SCAN+rVV10", "starting_structure": "a calculated one from the Materials Project"}, "ground_state": {"method": "r²SCAN+rVV10", "program": "dft", "energy_above_hull_meV_per_atom": 50, "magnetic_order": "none"}, "notes_on_the_results": {"notes": ["Where the gap without exact exchange is narrow or closed, as it is here, HSE06's electronic permittivity can be far off."]}, "run_times": {"this_property": ["HSE06 single point (4 atoms, 96 k-points): 10 s on 16 vCPUs (Intel Xeon).", "HSE06 DFPT permittivity and Born charges with their ground state (4 atoms, 96 k-points, further k-points of its own for the field's response): 79 s on 16 vCPUs (Intel Xeon).", "Together these used 24 vCPU-minutes."]}}